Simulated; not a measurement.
{"material": "amorphous SiO₂/largely crystalline HfO₂ with an oxide layer of 75% In and 25% Ho", "family": "dipole layers between amorphous silica and largely crystalline hafnia", "design": {"dopant": "Ho", "codopant": "In", "share": 75}, "added_cations_1e14_per_cm2": {"Ho": 1.81, "In": 5.44}, "method": "Learned potentials made this structure. NEP89 quenched the two films, and PET-MAD relaxed them, and then, with every mass set to 25 u, melted the middle of the stack at 5000 K, held it at 3200 K for 4.5 ps, cooled it to 1400 K in 9 ps and then to 100 K, and relaxed it. r²SCAN in our DFT code at 500 eV (PAW, Γ point, dipole correction) then relaxed it for up to 12 steps, towards 0.12 eV/Å. Atoms tagged 0 stayed where the potentials put them, and those tagged 2 moved as one body. The undoped stacks' and crystalline oxides' values were calculated beforehand in our DFT code, with the same PAW files. A threshold shift is the vacuum step of a blank, which is the same stack with a layer of HfO₂, less this stack's. The learned potential is poor for open 4f shells, so it melted Y in place of Ho, and only the DFT relaxation tells the two apart. There Ho is trivalent, with its 4f electrons held in the core, so their levels are left out of the gap.", "check_against_measurements": "This method missed its check: for six elements, differences between mean shifts were 0.32 V off, where 0.25 was allowed and predicting no change gives 0.44. That supports a large change's direction, and not its size. The other quantities are unchecked. No measured shift was compared for Ho. No measured shift was compared for In.", "limits": "There is no silicon channel, gate metal or fixed charge, and the layer was put at the interface by hand. The potentials have no explicit long-range electrostatics. PET-MAD's energies favour large dipoles more than r²SCAN's do, so it probably exaggerates differences between layers. The slab's free faces can set its gap. The melt's height is fixed by an assumed volume for each oxide, which the added thickness mostly repeats.", "note": "This is one small glass. Its step scatters from glass to glass by 0.6 to 1.2 V, depending on the layer, so only the mean of many is a prediction. A state's shares are as our DFT code divides it among the atoms, and another division would give other shares.", "caution": "Some of these results are doubtful; see the notes after them.", "zero_of_the_shifts": "The blank only adds HfO₂ to HfO₂, which should shift nothing, yet its vacuum step lies 0.26 ± 0.05 V from that of the stack with no layer, for an unknown cause. So the zero of these shifts is unsure by about that much, and those from the blank were mostly more negative than the measured ones. This layer's mean shift is negative from the blank and positive from the stack with no layer, so the calculation doesn't show which way it moves a threshold.", "threshold_shift_of_all_cells_V": {"mean": -0.193, "standard_error": 0.067, "cells": 126, "mean_from_the_stack_with_no_layer": 0.059}, "r2SCAN": {"vacuum_step_hafnia_less_silica_eV": -1.917, "slab_gap_eV": 3.506, "highest_filled_state_shares": {"O": 0.96, "Si": 0.02, "Hf": 0.01, "In": 0.01, "Ho": 0.01}, "lowest_empty_state_shares": {"O": 0.58, "Si": 0.02, "Hf": 0.06, "In": 0.33, "Ho": 0.01}, "threshold_shift_V": 0.227, "largest_force_left_eV_per_angstrom": 0.059, "dopants": {"Ho": {"effective_coordination_number": 6.3, "oxygen_bond_angstrom": 2.263, "share_of_its_oxygens_on_Si": 0.15, "share_of_its_oxygens_on_Hf": 1.0}, "In": {"effective_coordination_number": 4.64, "oxygen_bond_angstrom": 2.112, "share_of_its_oxygens_on_Si": 0.5, "share_of_its_oxygens_on_Hf": 0.59}}, "Si_O_Si_bridges": 42, "oxygens_on_one_Si": 12, "O_O_bonds": 0}, "structure_from_the_learned_potentials": {"cell_angstrom": [10.5, 10.5, 29.0], "elements": "O O O O O O O O O Si O O Si Si O Si Si Si O O O O O O O Si O O O O O Si O O O O O O O O O O Si Si Si O Si O O O Si O O O Si Si O O Si Si Si O Si O Si Si O O Si O Si Si O Hf O O O O O O O Hf Hf O O O Hf Hf O Hf O O O Hf Hf O Hf O O O Hf O O O O O O Hf O O O O Hf O O Hf O Hf Hf O O O O Hf O Hf O O O O O Hf O Hf Hf O Hf Hf O Hf O Hf O O O In O O O In In O In In O O Ho O O Ho O O O In", "tags": "10010001001010111010110111011000110111100011001000000010111011111011000022212112122111212112221111111212121121222111112212211211122222122122212211111111111111111111", "positions_angstrom": [[2.012, 2.353, 10.321], [7.977, 2.748, 6.892], [0.426, 9.484, 7.474], [1.232, 7.928, 10.799], [2.584, 2.646, 5.764], [4.185, 0.449, 6.226], [9.515, 9.741, 5.288], [1.623, 5.594, 9.935], [2.039, 4.202, 7.791], [7.746, 1.691, 8.088], [10.152, 9.472, 12.166], [6.371, 1.012, 7.631], [2.392, 0.99, 9.516], [0.568, 9.525, 5.848], [0.2, 1.727, 16.031], [5.356, 5.231, 9.737], [9.598, 2.938, 16.202], [9.56, 9.828, 8.262], [6.308, 10.302, 10.204], [1.297, 8.131, 5.351], [8.622, 5.992, 10.188], [3.934, 0.579, 9.723], [8.597, 4.931, 5.651], [8.126, 2.206, 16.408], [7.463, 2.158, 9.609], [1.909, 2.61, 11.922], [0.085, 3.268, 6.263], [7.68, 8.442, 11.609], [7.721, 6.052, 12.595], [8.351, 9.051, 7.507], [9.152, 0.88, 8.092], [5.559, 10.349, 6.884], [3.481, 2.494, 12.44], [8.819, 3.785, 11.757], [2.138, 6.81, 7.526], [1.425, 10.391, 10.234], [9.371, 9.375, 9.786], [5.992, 1.911, 11.801], [1.251, 3.997, 12.298], [9.245, 4.48, 8.234], [2.243, 1.184, 7.917], [7.773, 6.522, 7.602], [8.884, 5.377, 11.678], [1.287, 6.388, 11.303], [9.147, 3.828, 6.726], [1.614, 5.299, 5.468], [4.985, 3.155, 12.072], [8.038, 7.598, 5.265], [1.598, 0.23, 5.515], [6.657, 4.666, 8.861], [1.607, 3.85, 6.272], [4.051, 5.562, 8.784], [10.165, 6.702, 6.631], [6.602, 9.758, 5.744], [6.935, 1.162, 10.762], [1.216, 6.734, 6.191], [0.915, 1.563, 12.725], [5.912, 6.474, 10.682], [4.859, 9.724, 9.7], [2.69, 1.112, 6.348], [6.711, 7.166, 11.958], [2.363, 6.357, 12.5], [8.8, 9.544, 11.286], [4.247, 8.658, 10.713], [1.145, 9.386, 11.486], [8.066, 5.465, 8.782], [4.867, 4.06, 10.749], [8.272, 0.604, 11.556], [8.619, 6.443, 6.229], [5.19, 9.317, 8.116], [2.451, 5.576, 8.539], [8.099, 9.102, 5.895], [5.648, 3.968, 21.918], [4.179, 7.469, 23.305], [2.883, 2.222, 23.68], [1.724, 5.76, 20.077], [5.325, 9.218, 23.731], [4.573, 9.136, 16.799], [2.404, 4.796, 17.717], [8.178, 3.97, 21.728], [2.087, 9.544, 12.814], [6.765, 5.718, 22.208], [1.514, 2.221, 22.205], [2.094, 7.526, 17.806], [7.004, 5.643, 20.118], [2.172, 0.13, 17.869], [1.515, 9.22, 22.203], [2.891, 6.215, 16.112], [0.076, 2.218, 23.732], [3.114, 0.376, 19.617], [4.778, 3.624, 18.614], [2.884, 9.223, 23.678], [2.882, 5.724, 23.679], [4.178, 0.468, 23.308], [8.525, 3.881, 19.572], [7.191, 4.109, 17.992], [3.015, 4.132, 19.481], [6.728, 7.387, 18.301], [2.734, 1.205, 14.914], [4.759, 0.828, 18.549], [5.967, 9.312, 18.235], [2.928, 7.47, 21.72], [1.707, 9.217, 20.017], [5.323, 5.718, 23.73], [2.325, 2.238, 19.946], [8.133, 5.721, 23.684], [7.016, 2.222, 19.938], [6.203, 2.304, 17.827], [0.398, 3.971, 21.918], [7.371, 9.243, 20.024], [0.399, 7.471, 21.918], [0.077, 9.22, 23.731], [9.429, 7.47, 23.31], [7.075, 8.999, 16.139], [9.611, 2.268, 19.845], [5.77, 5.506, 18.385], [9.697, 10.405, 18.297], [0.706, 9.195, 17.849], [4.177, 3.968, 23.308], [8.179, 0.47, 21.726], [0.351, 9.508, 15.9], [8.135, 2.222, 23.685], [8.18, 7.469, 21.726], [0.869, 0.439, 14.544], [9.48, 5.601, 19.685], [6.766, 2.22, 22.21], [4.259, 5.935, 19.63], [7.183, 0.451, 18.003], [5.677, 7.644, 13.131], [2.928, 0.47, 21.722], [5.65, 0.47, 21.918], [9.431, 0.468, 23.309], [0.4, 0.47, 21.914], [1.514, 5.722, 22.204], [2.993, 7.495, 19.647], [5.325, 2.219, 23.735], [6.766, 9.22, 22.208], [8.46, 0.678, 19.662], [5.652, 7.469, 21.917], [9.428, 3.969, 23.312], [8.134, 9.222, 23.683], [8.277, 7.294, 19.624], [2.926, 3.97, 21.724], [0.076, 5.72, 23.733], [4.962, 6.125, 16.625], [3.604, 8.024, 12.656], [9.813, 7.755, 18.379], [9.328, 0.645, 14.157], [5.388, 3.826, 13.455], [3.736, 0.452, 16.52], [0.891, 5.024, 14.043], [9.818, 3.918, 17.488], [5.572, 7.838, 15.353], [3.974, 2.988, 14.696], [5.103, 2.043, 16.158], [4.369, 8.989, 19.574], [0.398, 5.767, 17.981], [10.337, 6.05, 12.097], [3.556, 7.597, 14.774], [8.636, 0.02, 16.191], [9.734, 3.712, 14.707], [0.868, 6.21, 15.736], [2.792, 4.594, 14.942], [9.344, 2.33, 13.012]]}, "structure_after_r2SCAN": {"cell_angstrom": [10.5, 10.5, 29.0], "elements": "O O O O O O O O O Si O O Si Si O Si Si Si O O O O O O O Si O O O O O Si O O O O O O O O O O Si Si Si O Si O O O Si O O O Si Si O O Si Si Si O Si O Si Si O O Si O Si Si O Hf O O O O O O O Hf Hf O O O Hf Hf O Hf O O O Hf Hf O Hf O O O Hf O O O O O O Hf O O O O Hf O O Hf O Hf Hf O O O O Hf O Hf O O O O O Hf O Hf Hf O Hf Hf O Hf O Hf O O O In O O O In In O In In O O Ho O O Ho O O O In", "tags": "10010001001010111010110111011000110111100011001000000010111011111011000022212112122111212112221111111212121121222111112212211211122222122122212211111111111111111111", "positions_angstrom": [[2.203, 2.449, 10.256], [7.977, 2.748, 6.892], [0.426, 9.484, 7.474], [1.387, 7.986, 10.754], [2.584, 2.646, 5.764], [4.185, 0.449, 6.226], [9.515, 9.741, 5.288], [1.645, 5.616, 9.934], [2.039, 4.202, 7.791], [7.746, 1.691, 8.088], [10.285, 9.462, 12.136], [6.371, 1.012, 7.631], [2.487, 1.043, 9.499], [0.568, 9.525, 5.848], [0.783, 1.832, 15.873], [5.374, 5.259, 9.709], [10.139, 2.973, 16.111], [9.56, 9.828, 8.262], [6.386, 10.288, 10.199], [1.297, 8.131, 5.351], [8.664, 5.989, 10.171], [4.022, 0.613, 9.699], [8.597, 4.931, 5.651], [8.703, 2.185, 16.343], [7.503, 2.157, 9.613], [2.135, 2.722, 11.847], [0.085, 3.268, 6.263], [7.835, 8.408, 11.553], [7.822, 6.027, 12.56], [8.351, 9.051, 7.507], [9.152, 0.88, 8.092], [5.559, 10.349, 6.884], [3.668, 2.592, 12.419], [8.987, 3.791, 11.738], [2.138, 6.81, 7.526], [1.505, 10.482, 10.244], [9.474, 9.356, 9.772], [6.097, 1.892, 11.801], [1.411, 4.075, 12.228], [9.245, 4.48, 8.234], [2.243, 1.184, 7.917], [7.773, 6.522, 7.602], [9.007, 5.382, 11.649], [1.368, 6.455, 11.279], [9.147, 3.828, 6.726], [1.614, 5.299, 5.468], [5.169, 3.198, 12.029], [8.038, 7.598, 5.265], [1.598, 0.23, 5.515], [6.657, 4.666, 8.861], [1.607, 3.85, 6.272], [4.051, 5.562, 8.784], [10.165, 6.702, 6.631], [6.602, 9.758, 5.744], [7.037, 1.135, 10.769], [1.216, 6.734, 6.191], [1.195, 1.63, 12.635], [5.972, 6.502, 10.638], [4.925, 9.749, 9.691], [2.69, 1.112, 6.348], [6.857, 7.147, 11.875], [2.444, 6.442, 12.493], [8.928, 9.539, 11.272], [4.305, 8.69, 10.703], [1.27, 9.432, 11.454], [8.066, 5.465, 8.782], [4.943, 4.08, 10.718], [8.372, 0.574, 11.55], [8.619, 6.443, 6.229], [5.19, 9.317, 8.116], [2.451, 5.576, 8.539], [8.099, 9.102, 5.895], [6.327, 3.963, 21.709], [4.858, 7.463, 23.096], [3.562, 2.216, 23.471], [2.365, 5.763, 19.876], [6.004, 9.213, 23.522], [5.095, 9.087, 16.666], [2.97, 4.749, 17.537], [8.857, 3.964, 21.519], [2.233, 9.595, 12.774], [7.444, 5.713, 22.0], [2.193, 2.216, 21.996], [2.68, 7.507, 17.638], [7.616, 5.633, 19.894], [2.753, 0.11, 17.661], [2.194, 9.215, 21.994], [3.378, 6.234, 15.97], [0.755, 2.213, 23.523], [3.718, 0.364, 19.4], [5.387, 3.636, 18.385], [3.563, 9.218, 23.469], [3.561, 5.719, 23.47], [4.857, 0.463, 23.099], [9.143, 3.885, 19.337], [7.78, 4.13, 17.762], [3.654, 4.125, 19.274], [7.345, 7.381, 18.081], [3.242, 1.156, 14.758], [5.356, 0.822, 18.342], [6.573, 9.299, 18.035], [3.607, 7.465, 21.512], [2.342, 9.209, 19.824], [6.002, 5.712, 23.522], [2.96, 2.231, 19.75], [8.812, 5.716, 23.475], [7.64, 2.238, 19.718], [6.808, 2.304, 17.617], [1.077, 3.966, 21.71], [7.988, 9.228, 19.828], [1.078, 7.465, 21.709], [0.756, 9.215, 23.522], [10.108, 7.464, 23.102], [7.552, 9.033, 15.97], [10.218, 2.26, 19.641], [6.38, 5.521, 18.144], [10.296, 10.382, 18.11], [1.289, 9.18, 17.624], [4.856, 3.962, 23.1], [8.858, 0.465, 21.517], [0.816, 9.53, 15.721], [8.814, 2.217, 23.476], [8.859, 7.464, 21.517], [1.34, 0.482, 14.393], [10.092, 5.605, 19.557], [7.445, 2.215, 22.002], [4.886, 5.941, 19.401], [7.772, 0.43, 17.831], [5.865, 7.688, 13.044], [3.607, 0.465, 21.513], [6.329, 0.465, 21.71], [10.11, 0.463, 23.1], [1.079, 0.465, 21.706], [2.192, 5.716, 21.996], [3.627, 7.502, 19.453], [6.004, 2.214, 23.526], [7.445, 9.214, 21.999], [9.074, 0.681, 19.462], [6.331, 7.464, 21.708], [10.107, 3.964, 23.103], [8.813, 9.217, 23.474], [8.883, 7.285, 19.425], [3.605, 3.965, 21.515], [0.754, 5.715, 23.524], [5.48, 6.136, 16.405], [3.767, 8.065, 12.626], [10.42, 7.745, 18.206], [9.75, 0.709, 14.1], [5.663, 3.904, 13.361], [4.323, 0.41, 16.313], [1.234, 5.137, 13.983], [10.38, 3.943, 17.402], [6.017, 7.858, 15.177], [4.34, 3.017, 14.667], [5.642, 2.044, 15.969], [4.991, 8.991, 19.39], [1.007, 5.767, 17.898], [10.427, 6.119, 12.05], [3.88, 7.708, 14.7], [9.168, -0.02, 16.056], [10.124, 3.804, 14.657], [1.326, 6.259, 15.707], [3.169, 4.638, 14.78], [9.678, 2.418, 13.006]]}, "notes_on_the_results": {"known_limit": "Where our DFT code holds a lanthanide's 4f shell in the core, it uses pslibrary's PAW files with an added f projector. That projector was set by agreement with VASP, so a repeat in VASP isn't wholly independent. "}, "run_times": ["melt and quench of 2 cells with the learned potential PET-MAD, 64 runs (164 atoms): 1,989 to 6,169 s each on 4 vCPUs (AMD EPYC, Intel Xeon).", "r²SCAN relaxation in our DFT code, 128 runs (164 atoms): 141 to 1,187 s each on 16 vCPUs (AMD EPYC, Intel Xeon).", "HSE06 single point in our DFT code, 4 runs (164 atoms): 423 to 1,317 s each on 16 vCPUs (AMD EPYC, Intel Xeon)."]}